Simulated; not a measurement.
{"formula": "Fe4Zn", "space_group": "I4/m", "property": "relaxed structure and formation energy", "method": {"name": "r²SCAN", "program": "dft", "known_error": "On magnetic metals in our tests, it missed measured formation enthalpies by 0.08 eV per atom and volumes by 2% on average. Its competing phases and elements may have used any of our builds. Put on one zero, their energies agreed within 0.13 meV per atom in nine of ten, but about one magnetic run in fifty ended in another state."}, "notes": ["DFT took every step of the relaxation. No distortion of lower symmetry was looked for, except any that an order of spins or orbitals brings, so the crystal may be unstable against one.", "The hull is built from a list of measured and predicted phases of these elements, in the same method. Most of those were relaxed by a learned potential and then loosely by DFT, which in a few left the potential's cell as it was.", "In our tests the cohesive energies of 22 transition metals missed by 0.4 eV per atom on average, and a compound carries its elements' errors in proportion.", "The states at the Fermi level are averaged over about 0.1 eV.", "The formation energy is relative to ferromagnetic bcc Fe and hcp Zn.", "Our list of phases has no other structure of this formula, so none was compared.", "r²SCAN puts the magnetic metals Cr, Fe and Co too low in energy beside many of their compounds, so one that has been made can seem unstable, most of all where that element is among its competing phases. In our tests, the formation energies of CoSb, Co₂P, Zr₂Co, HfCo₂, FeGe, FeSi and Cr₃Si lay about 0.1 to 0.2 eV per atom above measured ones, but those of Pt's alloys with Cr or Fe (CrPt₃, FePt, FePt₃ and Fe₃Pt) lay about as far below.", "r²SCAN can give a metal moments that are too large, or that the real one lacks, and can choose the wrong order."], "caution": "Some of these results are doubtful; see the notes after them.", "values": {"formation_energy_eV_per_atom": 0.022, "energy_above_hull_meV_per_atom": 31, "cohesive_energy_eV_per_atom": 4.0, "band_gap_eV": 0.0, "states_at_fermi_level_per_eV_per_atom": 0.57, "unenhanced_sommerfeld_coefficient_mJ_per_K2_per_mol_of_atoms": 1.35, "density_g_per_cm3": 7.9, "volume_Å3_per_atom": 12.14, "magnetic_order": "ferromagnetic", "kind_of_order_is_decided_in_this_method": true, "net_moment_μB_per_formula_unit": 10.64, "dimensions_of_bonding": 3, "is_polar": false, "nearest_neighbours_Å": {"Fe–Fe": 2.48, "Fe–Zn": 2.54}, "neighbours": {"Fe": "9 Fe at 2.48 to 2.90 Å and 3 Zn (2 at 2.54 and 1 at 2.83 Å)", "Zn": "12 Fe (8 at 2.54 and 4 at 2.83 Å) and 2 Zn at 2.99 Å"}, "lowest_mixture_of_other_formulas": [{"formula": "Fe", "share_of_atoms": 0.711}, {"formula": "Fe4Zn9", "space_group": "I-43m", "share_of_atoms": 0.289, "formation_energy_eV_per_atom": -0.031, "structure_is_from": "the Materials Project"}], "energy_above_that_mixture_meV_per_atom": 31}, "structure": {"cell": {"a": 6.367, "c": 2.995}, "sites": [["Fe", "8h", 0.1944, 0.399, 0], ["Zn", "2a", 0, 0, 0]], "relaxed_in": "r²SCAN", "before_relaxation": {"source": "a calculated one from the Alexandria database", "space_group": "I4/m", "cell": {"a": 5.779, "c": 3.613}, "sites": [["Fe", "8h", 0.1987, 0.4012, 0], ["Zn", "2a", 0, 0, 0]]}}, "notes_on_the_results": {"notes": ["The crystal's relaxation moved far from the starting structure.", "Started from a learned potential's guess instead, DFT relaxes the crystal into another form, which isn't clearly lower."]}, "run_times": {"relaxation_and_ground_state": ["The learned potential PET-OMat, first guess at the structure, which DFT may not use (5 atoms): 8 s on 4 vCPUs (Intel Xeon).", "r²SCAN single point, 22 runs: from 9 s (5 atoms, 160 k-points, spin-polarised) to 45 s (5 atoms, 720 k-points, spin-polarised, light settings) on 4 vCPUs (Intel Xeon), summing to 8.0 min.", "r²SCAN single point, 12 runs (spin-polarised): from 4 s (10 atoms, 360 k-points, light settings) to 20 s (10 atoms, 768 k-points) on 16 vCPUs, summing to 2.3 min.", "r²SCAN relaxation, 13 runs (spin-polarised): from 6 s (5 atoms, 648 k-points, 2 steps) to 54 s (10 atoms, 320 k-points, 10 steps) on 16 vCPUs, summing to 4.8 min.", "r²SCAN relaxation, 2 runs (5 atoms, spin-polarised): 18 s (320 k-points, 4 steps) and 47 s (256 k-points, 15 steps) on 4 vCPUs (Intel Xeon).", "r²SCAN single point with band energies (5 atoms, 1,536 k-points, bands at 550 k-points, spin-polarised): 18 s on 16 vCPUs (Intel Xeon).", "Together these used 2.6 vCPU-hours."]}}